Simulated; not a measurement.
{"formula": "CuAlTeSe", "space_group": "Cc", "property": "point defect", "of": {"defect": "Fe on Cu's site"}, "method": {"name": "DD-RSH-CAM supercell at one k-point, with the atoms held where r²SCAN left them after a search in PBEsol, and corrected for its size", "program": "VASP 6.6.1, with our DFT code for the band gap and the permittivities, and pydefect 0.10.1 for the correction", "known_error": "Only four levels of V to Ni in semiconductors were checked, which were 0.5 eV from measured ones on average and up to 1.2."}, "notes": ["Charges from +3 to −3 were calculated, in a supercell of 48 atoms whose images lie 10.8 Å apart. There, at one mean-value k-point, away from Γ, VASP relaxed 39 defect structures with PBEsol, and then, with r²SCAN, the best at each charge that the defect held. A relaxation stops, often at its first step in the second functional, once it is predicted to gain under 4 meV more in the first or 8 meV in the second, and that gain is counted. One that runs out of steps may have up to 50 meV left. The size correction (after Kumagai and Oba) uses a static permittivity of 9.6 to 9.9 by axis.", "Where Fe has a partly filled d or f shell, its levels are less sure, since its structures and spins come from semilocal functionals, and a hybrid too can misplace such a shell.", "Only the nearest neighbours are listed, so longer bonds may be left out.", "The remaining notes are on the crystal's structure and ground state.", "r²SCAN puts Cu's and Ag's filled d levels too high, so such a compound's gap is typically 0.6 to 1.1 eV too narrow, and can close."], "values": {"host_band_gap_eV": 2.72, "stable_charges": [1, 0], "transition_levels": [{"charges": "+1/0", "above_valence_band_eV": 2.48, "below_conduction_band_eV": 0.23}]}, "structure": {"cell": {"a": 8.228, "b": 8.225, "c": 7.037, "beta": 124.99}, "sites": [["Cu", "4a", 0, 0.1375, 0], ["Al", "4a", 0.0245, 0.3869, 0.499], ["Te", "4a", 0.1355, 0.1218, 0.7498], ["Se", "4a", 0.1385, 0.3758, 0.2491]], "relaxed_in": "r²SCAN", "starting_structure": "a calculated one from the Open Quantum Materials Database"}, "ground_state": {"method": "r²SCAN", "program": "our DFT code", "energy_above_hull_meV_per_atom": 16, "magnetic_order": "none"}, "notes_on_the_results": {"notes": ["VASP then ran DD-RSH-CAM on seven of the defect's structures and on the perfect cell, with the atoms held. Those are the states that were stable in r²SCAN or might become so, with any other spin that lay lowest in PBEsol but that neither of the two could hold, and the hybrid hasn't tested any other charge. The valence-band top is the perfect cell's highest level, moved by r²SCAN's step from its k-point to the true top, and the gap of 2.7 eV is DD-RSH-CAM's by our DFT code. These values leave out spin–orbit coupling, which narrows the ground state's gap by 0.05 eV. DD-RSH-CAM's share of exact exchange falls from 100% at short range to 13% at long range, which is the inverse of the crystal's electronic permittivity, and is half way between at 0.4 Å. In our tests DD-RSH-CAM gives Cu₂O its measured gap, but makes those of CuCl, CuBr and CuI 0.5 to 0.8 eV too wide.", "As the Fermi level rises through the gap, the defect's charge goes from +1 to 0. (+1/0) lies 2.48 eV above the valence-band top and 0.23 eV below the conduction-band bottom. No negative state was found to be stable in the gap.", "Counting from the valence-band top, the study from r²SCAN's energies, in HSE06's gap of 2.2 eV, has (+1/0) at 0.92 eV. That puts (+1/0) 1.24 eV below HSE06's conduction-band bottom.", "At a charge of +1, with four unpaired electrons and 99% of the atoms' spin on one Fe, it has 2 Se at 2.47 Å and 2 Te at 2.65 Å, where Cu had 2 Se at 2.44 Å and 2 Te at 2.57 Å. At a charge of 0, with three unpaired electrons and 98% of the atoms' spin on one Fe, it has 2 Se at 2.46 Å and 2 Te at 2.61 Å, where Cu had 2 Se at 2.44 Å and 2 Te at 2.57 Å.", "In DD-RSH-CAM some of the charge is in a band at a charge of +3 and +2, so those are left out."]}, "run_times": {"this_property": ["Our DFT code, r²SCAN DFPT permittivity and Born charges with their ground state (8 atoms, 75 k-points, 320-point k-mesh for the density and further k-points of its own for the field's response): 65 s on 16 vCPUs (AMD EPYC).", "Our DFT code, RPA@r²SCAN dielectric matrix at one q-point with its ground state (8 atoms, 4 k-points, 814 empty bands, 150 eV screening cutoff): 33 s on 16 vCPUs (Intel Xeon).", "Our DFT code, DD-RSH-CAM single point (8 atoms, 60 k-points): 2.3 min on 16 vCPUs (Intel Xeon).", "Our DFT code, DD-RSH-CAM's screened stand-in single point with band energies (8 atoms, 60 k-points, bands at 3 k-points): 4.9 min on 16 vCPUs (Intel Xeon).", "Our DFT code, r²SCAN single point (8 atoms, 60 k-points): 10 s on 4 vCPUs (Intel Xeon).", "Our DFT code, HSE06 single point with band energies (8 atoms, 60 k-points, bands at 3 k-points): 89 s on 16 vCPUs (Intel Xeon).", "Our DFT code, r²SCAN single point with band energies (8 atoms, 100 k-points, bands at 4 k-points): 20 s on 4 vCPUs (Intel Xeon).", "Our DFT code, r²SCAN DFPT Γ-point phonons, permittivity and Born charges with their ground state (8 atoms, 75 k-points, 320-point k-mesh for the density and further k-points of its own for the field's response): 83 s on 16 vCPUs (AMD EPYC).", "pydefect, finite-size charge corrections, 49 runs: 2 to 3 s each on 4 vCPUs, summing to 2.0 min.", "Its runs, timed or not, include those on the perfect crystal, and the semilocal search for the defect's structures."]}}